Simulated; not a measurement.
{"film": "amorphous In–Ga–Zn oxide (In:Ga:Zn = 2:1:1)", "defect": "an oxygen vacancy", "method": "Plane-wave PAW DFT in VASP 6.6.1, with the potentials In_d, Ga_d_GW, Zn, O and H, at 450 eV, in a periodic amorphous cell of about 72 metal atoms, made self-consistent at the one k-point (¼, ¼, ¼). Each run begins with a rough one in PBEsol, which in a charged cell gives a BRMIX warning, as it starts from neutral atoms. Every run is a single point at a structure that r²SCAN relaxed in our DFT code, in a cell that a learned potential had quenched. A defect's structure is a minimum from a search about one site. It needn't be the lowest there, nor its charge the stable one. The cell has one defect for about 100 O, and a uniform background cancels any charge. Its O are matched to the perfect film's by the least movement, which also names any vacant site, and a distance from the defect is from the nearest of that site and its H. r²SCAN and LAK are meta-GGAs, and HSE06 is a screened hybrid. A shift is a core electron's binding energy, as XPS sees it, less its element's mean in the perfect cell. An initial-state shift has no hole, and is that of the depth of r²SCAN's 1s level, for the metals too. A shift with the hole comes from the cost in total energy of taking an electron from one atom's O 1s, In 3d, Ga 2p or Zn 2p shell and out of the cell, while the valence electrons relax, without spin, and the atoms and the other core electrons are held. That cost less the 1s level's depth is set against its mean over eight O, or two atoms of that metal, drawn at random from the perfect cell, and the difference is added to the initial-state shift. A defect's cell is aligned with the perfect one on the levels of the half of the atoms that lie furthest from the defect. The atoms described are any hydroxyl's O, the nearest metal to any H on metal and, where electrons are trapped, the nearby metal or pair of metals whose spheres gain most s electrons in r²SCAN. Beside an H, those must also match the metals that hold the electrons in our DFT code. If that leaves no O or no metal, the most changed one is added, which is that within 4 Å whose 1s level the defect moves most, up or down. In, Ga and Zn count as bonded to O within 2.65, 2.35 and 2.5 Å, and to H within 2.45, 2.2 and 2.25, and H to O within 1.3.", "film's_making": "The film is modelled by 8 cubic, periodic and stoichiometric cells of 171 atoms, with no surface and no hydrogen of their own. A learned potential cooled each from a melt, at 10 K/ps from 1,900 to 700 K, at no pressure. r²SCAN relaxed the cells to zero pressure, though a cube keeps a shear stress of about 1 GPa, and aged them: it put a vacancy (neutral, and +2) or a proton at each O, or a hydride beside each metal atom, relaxed, undid that and relaxed again, and kept any form that was over 0.04 eV lower with no O–O or metal–metal bond. A wider search can still find lower ones. A sputtered or ALD film isn't made so, and its structure may differ.", "known_errors": "An initial-state shift can have the wrong sign beside a defect: in our first 450 or so defects, r²SCAN's hole added 0.4 to 1.0 eV at a hydroxyl, and took 0.3 to 1.0 eV from a metal with trapped electrons, 0.2 ± 0.1 from a hydride's metal and 0.1 ± 0.2 from an O beside a vacancy. Beside a charged defect that was alone, with no free carriers, the shifts would be roughly 0.2 eV higher for each positive charge and lower for each negative one, which can be 100% of them, and that isn't added. The few drawn atoms leave the zero of the shifts with a hole unsure by about 0.04 eV, or 8% of a shift of 0.5 eV. In five defects' cells, a cutoff of 600 eV or four k-points moved r²SCAN's shifts by at most 0.01 eV, or 2% of their mean size. Between gases, such shifts were within about 5% of those of PySCF with all electrons, though each metal had only two or three gases. No larger cell was tried, and no second code has repeated a film.", "lab_check": "Against hydroxyls' measured O 1s shifts in eight crystalline hydroxides and oxyhydroxides, r²SCAN's were 14% (0.16 eV) off on average, mostly too small, which passes our bar of 25%. LAK's and HSE06's were 12% off. In amorphous InGaZnO₄, ZnGa₂O₄ and ZnAl₂O₄, seven separations of O 1s from a metal's line, less the same in that metal's own oxide, were 92% (0.23 eV) off in r²SCAN, which misses that bar, though the sources themselves scatter by 0.1 to 0.3 eV. The shifts of metal–metal bonds in GaSe and InSe had the right sign and were 33% too small, but are too few for a test. No shift at a vacancy or a hydride was checked.", "series": "XPS shifts: oxygen vacancies in amorphous In–Ga–Zn oxide (In:Ga:Zn = 2:1:1)", "cell": {"name": "cell 4, site 151", "atoms_with_no_defect": "In36 Ga18 Zn18 O99", "side_Å": 13.0, "film's_density_g/cm³": 6.1}, "charge": "0", "metals_about_the_vacant_site_in_the_perfect_film": "Ga2Zn", "atoms_within_4_Å_of_the_defect_or_described_below,_by_their_numbers_in_this_cell,_xyz_in_Å": "the vacant site: 0.00 0.00 0.00; Zn 58: -1.08 0.54 -0.96; Ga 47: 1.14 0.94 0.50; Ga 40: -0.41 -1.49 1.64; O 145: 1.03 -2.08 0.60; Ga 39: 1.43 -1.59 -1.26; O 160: 2.56 -0.21 -0.42; O 161: -0.36 -2.18 -1.62; O 73: -1.11 -0.01 2.55; O 150: -2.83 0.23 0.13; O 112: -1.13 2.56 -0.85; O 139: 0.34 2.63 1.51; O 153: 1.93 0.57 2.31; O 154: 2.10 2.49 -0.42; O 95: -1.86 -2.49 1.10; O 102: 1.26 -0.72 -3.02; Ga 51: -2.65 0.86 1.90; O 156: -1.69 0.40 -2.96; Zn 69: 0.61 3.04 -1.61; Zn 64: -3.30 -1.63 -0.36; In 6: -0.73 -1.48 -3.55; In 11: 0.55 1.82 3.47", "about_this_form": ["In r²SCAN this form's highest filled level lies 0.3 to 0.7 eV under the conduction edge. "], "atoms": [{"line": "O 1s of atom 145", "is": "the most changed O within 4 Å", "neighbours_(and_how_many_O_each_metal_has)": "Ga at 1.86 Å (4 O), Ga at 1.97 Å (5 O), In at 2.11 Å (6 O)", "from_the_defect_Å": 2.4, "in_the_perfect_film": "Ga at 1.89 Å (5 O), Ga at 1.94 Å (5 O), In at 2.05 Å (6 O)", "moved_from_there_Å": 0.16, "initial-state_shift_in_r²SCAN_eV": 0.08, "of_which_the_change_from_the_perfect_film_eV": 0.35, "shift_with_the_hole_eV": {"r²SCAN": 0.09, "LAK": 0.08, "HSE06": 0.08}}, {"line": "Ga 2p of atom 47", "is": "a metal with a share of the trapped electrons", "neighbours": "O at 2.01, 2.04, 2.05 and 2.13 Å; nearest metal Zn at 2.69 Å", "from_the_defect_Å": 1.56, "in_the_perfect_film": "O at 1.86, 1.93, 1.95, 1.99 and 2.03 Å; nearest metal Ga at 2.88 Å", "moved_from_there_Å": 0.3, "s_electrons_gained_in_r²SCAN": 0.12, "initial-state_shift_in_r²SCAN_eV": 0.32, "of_which_the_change_from_the_perfect_film_eV": 0.06, "shift_with_the_hole_eV": {"r²SCAN": -0.32, "LAK": -0.31, "HSE06": -0.38}}], "other_atoms_within_4_Å": {"columns": "the atom (and its neighbours), its distance from the defect in Å, its initial-state shift in r²SCAN, and the change in that from the perfect film, in eV", "rows": ["Zn 58 (3 O, was 4 O) 1.54 0.73 0.58", "Ga 40 (4 O, was 5 O) 2.25 0.51 0.29", "Ga 39 (5 O) 2.48 -0.24 0.20", "O 160 (In2Ga2) 2.60 0.33 0.07", "O 161 (In2Ga) 2.74 -0.33 0.31", "O 73 (InGa2Zn) 2.78 0.78 0.17", "O 150 (GaZn3) 2.84 0.59 0.05", "O 112 (Ga2Zn2) 2.92 0.34 -0.07", "O 139 (InGa3) 3.06 -0.06 -0.10", "O 153 (In3Ga) 3.07 0.26 -0.17", "O 154 (InGa2Zn) 3.28 0.54 -0.21", "O 95 (In2GaZn) 3.30 0.22 0.10", "O 102 (InGa2) 3.35 -0.09 0.08", "Ga 51 (4 O) 3.37 -0.12 0.01", "O 156 (In2Zn2) 3.43 0.10 -0.12", "Zn 69 (4 O) 3.49 0.15 -0.04", "Zn 64 (5 O) 3.70 0.16 0.01", "In 6 (6 O) 3.92 0.30 0.05", "In 11 (6 O) 3.95 0.13 -0.04"]}, "initial-state_shifts_in_r²SCAN_of_the_cell's_98_O": {"mean_change_from_the_perfect_film_of_the_12_within_4_Å_eV": 0.04, "greatest_eV": {"here": 0.84, "at_the_same_sites_in_the_perfect_film": 0.82}, "number_over_+0.8_eV": {"here": 1, "at_the_same_sites_in_the_perfect_film": 1}}, "mean_seconds_for_one_hole_on_16_vCPUs,_with_the_last_two_starting_from_r²SCAN's_orbitals": {"the start in PBEsol": 232, "r²SCAN": 554, "LAK": 606, "HSE06": 2850}, "run_times": ["r²SCAN ground state, with core levels and field gradients, in VASP, 2 runs (170 to 171 atoms): 772 to 816 s each on 16 vCPUs (AMD EPYC).", "single points with a core hole in r²SCAN, then LAK, then HSE06, in VASP, 2 runs (170 atoms): 3,434 to 5,055 s each on 16 vCPUs (AMD EPYC, Intel Xeon).", "LAK ground state, with core levels and field gradients, in VASP (170 atoms): 542 s on 16 vCPUs (Intel Xeon).", "HSE06 ground state, with core levels and field gradients, in VASP (170 atoms): 2,205 s on 16 vCPUs (Intel Xeon)."]}